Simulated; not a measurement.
{"formula": "C10H12Nd2O14", "space_group": "P-1", "property": "orbital make-up of the electronic states", "method": {"name": "r²SCAN+rVV10, with Löwdin's projections of the states", "program": "our DFT code", "known_error": "In our tests on 61 crystals, our DFT code and VASP agreed within 0.05 eV on a centre and 1 point on a share nine times in ten, but another choice of orbitals often changes a share by 10 to 60% of itself, and typically moves a centre by 0.1 eV, or by 0.3 for an early metal's d and 0.7 for a metal's p."}, "notes": ["Our DFT code projects the states on free atoms' orbitals, made orthogonal by Löwdin's method, and our own script averages over energy, so counts and shares are approximate.", "A shell's centre is the mean energy of the middle 80% of its filled states, over all its element's atoms, and its marks are the means around their 10% and 90% points. Its count includes its share of the bonds, so a formally empty shell has one too.", "What a shell has below the lowest energy that is counted, as in the 2s bands of N, O and F, is left out, so its count can be short.", "Energies are from the valence-band top, and states are counted down to −12 eV. A shell may have gaps between its marks, so its centre is a mean and needn't be a level. Weight in a distant band can pull a mark far out, and the centre too.", "The shares of the highest filled and the lowest empty state are means over any states that are degenerate with them. Those within 0.3 eV can differ, since a flatter band nearby can outweigh that state.", "The rest of the states lies in shells that aren't named, such as most elements' outer s, or in no orbital, as between the atoms. Most metals' empty p shells aren't projected on, so their neighbours' counts and shares take in part of that weight.", "The d shell of Nd is wide enough to take in part of the neighbours' states, so its weight in the filled states can be too high.", "The remaining notes are on the crystal's structure and ground state.", "Nd is calculated as trivalent, with its 4f electrons held in the core, so their moment and levels are left out. Its PAW file is pslibrary's, regenerated with an added f projector that was set by agreement with VASP.", "The gap in r²SCAN+rVV10 is usually too narrow, but the 4f levels that are left out, above all Pr's and Tb's, can really lie inside a wide gap, and make the real one narrower still."], "structure": {"cell": {"a": 6.852, "b": 7.363, "c": 7.971, "alpha": 102.09, "beta": 104.39, "gamma": 100.54}, "sites": [["Nd", "2i", 0.0382, 0.1006, 0.282], ["H", "2i", 0.2017, 0.4784, 0.0433], ["H", "2i", 0.3302, 0.6504, 0.9571], ["H", "2i", 0.3817, 0.1438, 0.1047], ["H", "2i", 0.4439, 0.6679, 0.3595], ["H", "2i", 0.4501, 0.4671, 0.782], ["H", "2i", 0.5278, 0.2181, 0.302], ["C", "2i", 0.1187, 0.5384, 0.5225], ["C", "2i", 0.152, 0.7535, 0.1219], ["C", "2i", 0.2918, 0.6271, 0.0769], ["C", "2i", 0.3427, 0.1735, 0.7431], ["C", "2i", 0.484, 0.6577, 0.2345], ["O", "2i", 0.0564, 0.8248, 1.0023], ["O", "2i", 0.1308, 0.789, 0.2759], ["O", "2i", 0.1981, 0.6996, 0.6362], ["O", "2i", 0.2062, 0.0999, 0.5904], ["O", "2i", 0.2135, 0.4356, 0.4457], ["O", "2i", 0.3231, 0.1079, 0.8737], ["O", "2i", 0.3816, 0.1627, 0.23]], "relaxed_in": "r²SCAN+rVV10", "starting_structure": "a measured one from the Crystallography Open Database"}, "values": {"filled_shells": {"Nd 5d": {"electrons_per_atom": 1.1, "centre_eV": -3.7, "lower_mark_eV": -7.2, "upper_mark_eV": -0.9}, "H 1s": {"electrons_per_atom": 0.6, "centre_eV": -5.09, "lower_mark_eV": -9.3, "upper_mark_eV": -2.3}, "C 2p": {"electrons_per_atom": 2.3, "centre_eV": -5.0, "lower_mark_eV": -9.1, "upper_mark_eV": -1.9}, "O 2p": {"electrons_per_atom": 4.7, "centre_eV": -3.08, "lower_mark_eV": -6.9, "upper_mark_eV": -0.7}}, "shares_within_0.3_eV_of_the_valence_band_top_percent": {"O 2p": 80, "C 2p": 10, "Nd 5d": 1, "H 1s": 1, "the rest": 8}, "shares_within_0.3_eV_of_the_conduction_band_bottom_percent": {"C 2p": 47, "O 2p": 44, "Nd 5d": 4, "the rest": 4}, "shares_of_the_highest_filled_state_percent": {"O 2p": 81, "C 2p": 10, "H 1s": 1, "the rest": 8}, "shares_of_the_lowest_empty_state_percent": {"C 2p": 48, "O 2p": 43, "Nd 5d": 6, "the rest": 3}}, "ground_state": {"method": "r²SCAN+rVV10", "program": "our DFT code", "energy_above_hull_meV_per_atom": 89, "magnetic_order_without_4f_moments": "none"}, "run_times": {"this_property": ["Our DFT code, r²SCAN+rVV10 single point with density of states (38 atoms, 4×4×4 k-mesh, 576-point k-mesh for the density of states): 99 s on 16 vCPUs (AMD EPYC)."]}}